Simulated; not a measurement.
{"guest": "I", "face": "Ir(100)", "about": "I in place of Ir, from the face inwards. That bears on whether it gathers at the face of a growing film of Ir, or is buried in it. The real clean face rebuilds into a denser layer, for which this cell has no room.", "method": "Plane-wave PAW DFT in VASP 6.6.1, with its usual datasets at 450 eV. rev-vdW-DF2 made the structures, from the proposals of the learned potential PET-MAD. RPBE, BEEF-vdW and r²SCAN+rVV10 are single points on those, with all lengths scaled to each one's own lattice. The face is an ideal one, in a small cell with no other defect, and energies are electronic unless they say otherwise. The slab is Ir48, 9.6 Å thick with its lowest 16 atoms held, in a cell of 0.60 nm² by 23.2 Å. Its k-mesh is 3×3 for structures and 5×5 for energies, which are extrapolated from a Gaussian smearing of 0.2 eV, and have a dipole correction. The slab's runs have no spin, and each state was tested for a magnet from one start in rev-vdW-DF2. Against rev-vdW-DF2's, lengths are +0.7% in RPBE, +0.6% in BEEF-vdW, -0.4% in r²SCAN+rVV10. The guest is counted from HI less ½ H2, in the gas, and the atom that it replaces from solid Ir.", "search": "One Ir atom was replaced in each of 3 of its planes. At each site, PET-MAD relaxed 32 starts up to 1.5 Å off the site, and DFT the lowest one or two that stayed within 2.4 Å of it and left the other atoms on theirs. Any structure in which whole planes of the film had slid was set aside, even if lower, since these values are for the unfaulted film. The guest may be lower between the atoms, on top of the face, or where a neighbour has filled the site, none of which is sought here, and nor is any barrier.", "known_errors": ["Our check against measurements, mostly quoted ones, had only lone atoms in pure metals, with no halogen and only two on a lattice site. It added the interstitials' zero-point energies. For the deepest H's energy against the enthalpy of solution in the bulk, in 14 cases (H), rev-vdW-DF2 was off by a mean 0.11 eV (24% of their mean size), and by 21% in the changes between them, which met our mark. The first figure is 42% in RPBE, 52% in BEEF-vdW and 23% in r²SCAN+rVV10. For the face's state against the deepest, beside the enthalpy of segregation, in 15 cases (C, S, Si and H), rev-vdW-DF2 was off by a mean 0.29 eV (23% of their mean size), and by 56% in the changes between them, which missed our mark. The first figure is 25% in RPBE, 25% in BEEF-vdW and 30% in r²SCAN+rVV10. Those on a lattice site were off by 0.70 eV (50%) and 0.75 eV (79%), against measurements that we had marked beforehand as weak.", "In random samples, the differences between a case's states and tops moved by a mean 0.01 eV (1% of their mean size) and at most 0.10 eV, in 174 cases, with two more k-points each way in rev-vdW-DF2. Lone atoms' formation energies then moved by a mean 0.01 eV (1% of their mean size) and at most 0.14 eV, in 171 cases. The Bader charges' grid wasn't tested.", "Our DFT code, a second code with its own datasets, differed on the energies between states and tops by a mean 0.02 eV (1% of their mean size) and at most 0.14 eV, in 122 cases, and in r²SCAN+rVV10 by a mean 0.02 eV (1% of their mean size) and at most 0.15 eV, in 122 cases. It didn't repeat the formation energies.", "On lattice sites, a larger slab moved those differences in rev-vdW-DF2 by a mean 0.11 eV (13% of their mean size) and at most 0.53 eV, in 18 cases, and the formation energies by a mean 0.09 eV (5% of their mean size) and at most 0.59 eV, in 20 cases.", "Between the atoms, a larger slab moved those differences in rev-vdW-DF2 by a mean 0.08 eV (4% of their mean size) and at most 0.37 eV, in 9 cases, and the formation energies by a mean 0.05 eV (4% of their mean size) and at most 0.20 eV, in 9 cases.", "With three times the starts, on the same potential, 1 of 119 states and 1 of 15 tops were new or over 0.05 eV lower."], "sites": [{"site_under_the_outermost_atoms_Å": 0.0, "outcome": "No minimum was found with the guest on that site. DFT's starts ended 2 with the guest over 2.4 Å from the site."}, {"site_under_the_outermost_atoms_Å": 1.8, "the_guest_lies": "beside or over the vacancy, rather than in it", "formation_energy_eV": {"rev-vdW-DF2": 3.63, "RPBE": 4.11, "BEEF-vdW": 3.69, "r²SCAN+rVV10": 3.83, "range": "0.48 eV, 13% of their mean size", "signs": "agree"}, "energy_over_that_at_3.8_Å_eV": {"rev-vdW-DF2": -0.72, "RPBE": -0.89, "BEEF-vdW": -0.78, "r²SCAN+rVV10": -1.04, "range": "0.32 eV, 37% of their mean size", "signs": "agree"}, "in_rev-vdW-DF2": {"move_off_the_site_Å": 0.96, "height_over_the_clean_face's_outermost_atoms_Å": -0.86, "nearest_neighbours_Å": {"Ir": [2.53, 2.53, 2.53, 2.53, 2.94, 2.94, 2.94, 2.94]}, "bader_charge_e": 0.53, "largest_move_of_a_film_atom_Å": 0.43, "it_and_its_neighbours_Å": "I 0.00 0.00 -0.86; Ir 0.00 2.27 0.26; Ir 2.27 0.00 0.26; Ir 0.00 -2.27 0.26; Ir -2.27 0.00 0.26; Ir 1.95 1.95 -1.86; Ir -1.96 1.95 -1.86; Ir 1.95 -1.96 -1.86; Ir -1.96 -1.96 -1.86"}}, {"site_under_the_outermost_atoms_Å": 3.8, "the_guest_lies": "in the site", "formation_energy_eV": {"rev-vdW-DF2": 4.36, "RPBE": 5.0, "BEEF-vdW": 4.47, "r²SCAN+rVV10": 4.87, "range": "0.64 eV, 14% of their mean size", "signs": "agree"}, "in_rev-vdW-DF2": {"move_off_the_site_Å": 0.05, "height_over_the_clean_face's_outermost_atoms_Å": -3.71, "nearest_neighbours_Å": {"Ir": [2.8, 2.8, 2.8, 2.8, 2.8, 2.8, 2.81, 2.81, 2.81, 2.81, 2.81, 2.82]}, "bader_charge_e": 0.53, "largest_move_of_a_film_atom_Å": 0.12, "it_and_its_neighbours_Å": "I 0.00 0.00 -3.71; Ir -1.98 -1.98 -3.72; Ir -1.98 1.98 -3.72; Ir 1.98 -1.98 -3.72; Ir 1.98 1.98 -3.72; Ir 0.00 -1.96 -1.71; Ir 0.00 1.96 -1.71; Ir 1.96 0.00 -1.71; Ir -1.96 0.00 -1.71; Ir -1.97 0.00 -5.73; Ir 0.00 -1.97 -5.73; Ir 0.00 1.97 -5.73; Ir 1.97 0.00 -5.73"}}], "doubts": ["Some of these results are doubtful; see the notes after them."], "notes_on_the_results": {"doubts": ["The state at 1.8 Å isn't the lowest that was found. A structure with the guest over 2.4 Å from the site lies 4.39 eV lower, in rev-vdW-DF2 on the structures' mesh, and such structures weren't sought for themselves."]}, "run_times": ["rev-vdW-DF2 single points on a crystal at several volumes in VASP (1 atoms): 359 s on 16 vCPUs (AMD EPYC).", "RPBE single points on a crystal at several volumes in VASP (1 atoms): 35 s on 16 vCPUs (AMD EPYC).", "BEEF-vdW single points on a crystal at several volumes in VASP (1 atoms): 226 s on 16 vCPUs (Intel Xeon).", "r²SCAN+rVV10 single points on a crystal at several volumes in VASP (1 atoms): 80 s on 16 vCPUs (AMD EPYC).", "a search with the learned potential PET-MAD, 4 runs (48 atoms): 39 to 131 s each on 16 vCPUs (AMD EPYC).", "rev-vdW-DF2 relaxation of a slab in VASP, with the learned potential PET-MAD choosing the steps, 7 runs (48 atoms): 376 to 1,376 s each on 16 vCPUs (AMD EPYC).", "rev-vdW-DF2 single point on a slab in VASP, with Bader's charges by critic2, 3 runs (48 atoms): 375 to 494 s each on 16 vCPUs (AMD EPYC).", "RPBE, BEEF-vdW and r²SCAN+rVV10 single points on a slab in VASP, 3 runs (48 atoms): 1,650 to 2,249 s each on 16 vCPUs (AMD EPYC).", "rev-vdW-DF2 test for spin in VASP, 3 runs (48 atoms): 686 to 1,129 s each on 16 vCPUs (AMD EPYC, Intel Xeon).", "rev-vdW-DF2 relaxation of a molecule, and its single points in four functionals, in VASP, 2 runs (2 atoms): 132 to 291 s each on 16 vCPUs (AMD EPYC, Intel Xeon)."]}